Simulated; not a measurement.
{"formula": "Fe4O5", "space_group": "Cmcm", "property": "relaxed structure and ground state", "method": {"name": "PBE+U (U = 3.5 eV on Fe)", "program": "dft", "in_general": "The crystal is relaxed with density functional theory in a plane-wave PAW code, using PBE+U, with spin. That is PBE, a GGA functional, with Dudarev's U of 2.4 eV on V, 2.8 eV on Cr, 3.9 eV on Mn, 3.5 eV on Fe, 3.32 eV on Co, 6.2 eV on Ni, 4.38 eV on Mo and 6.2 eV on W. DFT starts from a learned potential's guess (PET-MAD or PET-OMat) where that lies near the starting structure, and from the starting structure too where the guess goes far. A few collinear magnetic orders are tried wherever a moment survives, and the relaxation keeps the starting symmetry unless such an order, or an order of the orbitals, lowers it. All this is at 0 K, for perfectly ordered crystals, without zero-point energy, spin–orbit coupling or long-range dispersion forces. Each U acts on the metal's d orbitals, made orthogonal to its neighbours' orbitals. The values are those that Wang et al. use (2021, Sci. Rep. 11, 15496), but we refitted V's, Cr's and Fe's to measured enthalpies, since theirs act on other orbitals and are too strong on these. With a U the d electrons can settle in several states. So where a magnetic ion's electrons have a choice of orbitals, or a magnet has little or no gap, the DFT code searches for the lowest state within the cell. Where its orbitals have less symmetry than the crystal, the atoms are free to follow.", "caveats": ["The reference energies of O₂, F₂, Cl₂ and each metal with a U, and most values of U, were fitted to measured formation enthalpies, which may have included this crystal's."]}, "caution": "Some of these results are doubtful; see the notes after them.", "structure": {"cell": {"a": 2.913, "b": 10.079, "c": 12.755}, "sites": [["Fe", "4a", 0, 0, 0], ["Fe", "4c", 0, 0.4923, 0.25], ["Fe", "8f", 0, 0.2628, 0.6152], ["O", "4c", 0, 0.8439, 0.25], ["O", "8f", 0, 0.0775, 0.1488], ["O", "8f", 0, 0.3651, 0.0343]], "relaxed_in": "PBE+U (U = 3.5 eV on Fe)", "starting_structure": "a measured one from the Crystallography Open Database", "before_relaxation": {"space_group": "Cmcm", "cell": {"a": 2.896, "b": 9.822, "c": 12.581}, "sites": [["Fe", "4a", 0, 0, 0], ["Fe", "4c", 0, 0.4925, 0.25], ["Fe", "8f", 0, 0.2657, 0.616], ["O", "4c", 0, 0.8236, 0.25], ["O", "8f", 0, 0.0894, 0.1423], ["O", "8f", 0, 0.354, 0.0374]]}}, "values": {"volume_Å3_per_atom": 10.4, "density_g_per_cm3": 5.38, "formation_energy_eV_per_atom": -1.532, "band_gap_eV": 1.12, "least_direct_gap_eV": 1.12, "magnetic_order": "antiferromagnetic", "net_spin_moment_μB_per_formula_unit": 0.0, "largest_atomic_spin_moment_μB": 3.87}, "measured": ["Measured at an unlisted temperature: a = 2.896 Å, b = 9.822 Å and c = 12.581 Å (Guignard and Crichton, Mineralogical Magazine 78, 361, 2014; COD 9017651). The relaxed volume is 4.7% larger. In the measured cell, the relaxed fractional coordinates put every atom within 0.20 Å of its measured place. One Fe atom's 6 nearest O in the measured crystal lie at a mean of 2.06 Å, and in the relaxed one the same atoms lie at a mean of 2.17 Å. Either the calculation or the measurement may be at fault, since published coordinates are often much less sure than the cell."], "notes_on_the_results": {"notes": ["Relaxed Fe₄O₅: space group Cmcm, 18 atoms in the primitive cell, 10.40 Å³ per atom, 5.38 g/cm³", "Neighbours: Fe1 has 6 O (4 at 2.04 and 2 at 2.05 Å) [FeO₆ octahedron, angles 87 to 93°]. Fe2 has 6 O (2 at 2.09 and 4 at 2.13 Å) [FeO₆ trigonal prism]. Fe3 has 6 O at 2.03 to 2.21 Å and 2 Fe at 2.91 Å [FeO₆ octahedron, angles 80 to 103°]. O1 has 4 Fe (2 at 2.03 and 2 at 2.09 Å). O2 has 5 Fe (1 at 2.05, 2 at 2.13 and 2 at 2.21 Å). O3 has 5 Fe (2 at 2.04, 1 at 2.17 and 2 at 2.20 Å).", "Formation energy: −1.532 eV per atom, from Fe's fitted energy and O₂'s fitted energy.", "Magnetism: antiferromagnetic, with no net moment. Spins are opposed in all of the Fe1–Fe1 pairs at 2.91 Å and in all of the Fe2–Fe2 pairs at 2.91 Å. The pairs that O bridges at over 140° are Fe–O–Fe at 4.19 Å (150°) and 4.20 Å (164°), all opposed. The moments within atomic spheres, whose radii are about 0.4 of each atom's shortest bond and so grow with it, are Fe1 ±3.87, Fe2 ±3.81, Fe3 ±3.35, O1 ±0.04, O2 ±0.06 μB.", "This is the lowest state found from 54 collinear starts. On the structure to which parallel spins first relaxed, rougher runs with fewer k-points give the states these energies in meV per Fe, by the share of pairs that are opposed: none of Fe1–Fe1 at 2.97 Å, half of Fe2–Fe3 at 2.99 Å, half at 4.21 Å, all of Fe1–Fe3 at 4.23 Å and all of Fe2–Fe2 at 6.40 Å, −93; none of Fe1–Fe1 at 2.97 Å, half of Fe2–Fe3 at 2.99 Å, half at 4.21 Å, all of Fe1–Fe3 at 4.23 Å and none of Fe2–Fe2 at 6.40 Å, −93; none of Fe1–Fe1 at 2.97 Å, all of Fe2–Fe3 at 2.99 Å, all at 4.21 Å, all of Fe1–Fe3 at 4.23 Å and none of Fe2–Fe2 at 6.40 Å, −88; this order (all of Fe1–Fe1 at 2.97 Å, none of Fe2–Fe3 at 2.99 Å, all at 4.21 Å, all of Fe1–Fe3 at 4.23 Å and all of Fe2–Fe2 at 6.40 Å), −77; parallel, 0. With each relaxed and with the full k-points, this state lies 131 meV per Fe below parallel spins. The order that is lowest in the list ends 13.0 meV per Fe above this one. The list leaves out further states, from −83 up.", "Parallel spins gain 9.1 meV per Fe in another structure, to which an opposed order led, and the comparison allows for that.", "This order shifts atoms by up to 0.07 Å, which is averaged out in the structure above. Before that averaging, Fe2 has 6 O at 2.03 to 2.19 Å.", "Occupations of the d shells' natural orbitals, out of 1 for each spin, with U = 3.5 eV on Fe: Fe1, majority 1.00 × 3, 0.99 × 2 and minority 0.31 × 2, 0.10, 0.09 × 2; Fe2, majority 1.00 × 3, 0.99 × 2 and minority 0.27 × 2, 0.18, 0.13, 0.08; Fe3, majority 1.00 × 3, 0.98 × 2 and minority 0.95, 0.15, 0.10, 0.04 × 2.", "These electrons may settle in several states, and this is the lowest that a search found in this cell.", "Band gap (PBE+U): 1.12 eV, direct. That is in the zone of the magnetic cell, which is twice as large as the crystal's primitive cell and folds its bands."]}, "run_times": {"this_calculation": ["PBE+U single point, 101 runs (spin-polarised): from 10 s (36 atoms, 16 k-points, light settings) to 77 s (18 atoms, 120 k-points, light settings) on 4 vCPUs, summing to 50 min.", "PBE+U single point, 22 runs (spin-polarised): from 9 s (36 atoms, 60 k-points, light settings) to 2.3 min (36 atoms, 90 k-points, light settings) on 16 vCPUs, summing to 14 min.", "PBE+U search for the lowest filling of the orbitals, 3 runs (spin-polarised, light settings): from 17 s (36 atoms, 10 k-points) to 20 min (18 atoms, 20 k-points) on 4 vCPUs, summing to 22 min.", "PBE+U relaxation, 9 runs (spin-polarised): from 19 s (18 atoms, 208 k-points, 2 steps) to 4.6 min (36 atoms, 126 k-points, 12 steps) on 16 vCPUs, summing to 15 min.", "PBE+U single point, 2 runs (18 atoms, light settings): 12 s (56 k-points) and 29 s (120 k-points) on 4 vCPUs.", "PBE+U single point (36 atoms, 90 k-points, spin-polarised, light settings): 26 s on 16 vCPUs (AMD EPYC).", "PBE+U single point with band energies, 3 runs (36 atoms, 162 k-points, spin-polarised): from 32 s (bands at 10 k-points) to 51 s (bands at 80 k-points) on 16 vCPUs (Intel Xeon), summing to 2.1 min.", "Together these used 13 vCPU-hours."]}}